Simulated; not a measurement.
{"formula": "C4H6FKN2O6S", "space_group": "P-1", "property": "Seebeck coefficient against doping and temperature", "of": {"carriers": "electrons"}, "method": {"name": "Boltzmann equation at a constant relaxation time, on r²SCAN's bands with spin–orbit coupling and without rVV10", "program": "The DFT code and BoltzTraP2 26.3.1", "known_error": "In our only tests with gaps over 1 eV in r²SCAN, on three oxides and TiCoSb, whose gaps reach 2.2 eV, it fell short of all 14 measured coefficients, typically by a third. Our checks add no k-points between the lines that a note describes, so a value can occasionally be off by several times what they show, above all where many bands cross near an edge, as in a supercell."}, "notes": ["Each mass is that of one parabolic band with as many electrons and the same conductivity or Seebeck coefficient.", "The values without an axis are for grains of all orientations side by side. In so low a symmetry the axes are the conductivity's principal ones, which are found anew at each doping and temperature.", "While one sign of carrier conducts, the coefficient depends on how the relaxation time changes with energy, and not on its length. The second set of values has scattering in proportion to the density of states, which in doped crystals missed measurements by more, nearly always falling short, and sometimes had the wrong sign.", "The highest power factor is sought among the dopings of 10¹⁷ to 10²¹ per cm³ that give the coefficient the carriers' own sign, and leave the Fermi level within 0.5 eV of the gap.", "Doping only moves the Fermi level in the static crystal's bands, which is crude at 10²¹ per cm³. Phonon drag and polarons are left out, and whether the crystal can be so doped or so heated isn't calculated.", "The remaining notes are on the crystal's structure and ground state.", "The gap in r²SCAN+rVV10 is typically 20 to 30% too narrow, by our tests."], "caution": "Some of these results are doubtful; see the notes after them.", "values": {"net_doping_per_cm3": [1e+18, 1e+19, 1e+20, 1e+21], "seebeck_coefficient_microvolt_per_K": {"300 K": [-739, -541, -342, -136], "600 K": [-766, -568, -369, -164], "900 K": [-776, -578, -379, -173]}, "seebeck_coefficient_with_scattering_by_density_of_states_microvolt_per_K": {"300 K": [-736, -538, -339, -136], "600 K": [-766, -568, -368, -164], "900 K": [-776, -578, -378, -173]}, "seebeck_coefficient_by_axis_microvolt_per_K": {"best conducting": {"300 K": [-742, -543, -344, -138], "600 K": [-768, -569, -370, -165], "900 K": [-778, -579, -380, -175]}, "second": {"300 K": [-731, -532, -333, -126], "600 K": [-757, -558, -359, -152], "900 K": [-767, -569, -369, -162]}, "third": {"300 K": [-756, -558, -359, -157], "600 K": [-789, -591, -392, -189], "900 K": [-795, -596, -397, -192]}}, "conductivity_over_relaxation_time_1e18_per_ohm_m_s": {"300 K": [0.0018, 0.018, 0.17, 1.5], "600 K": [0.001, 0.0099, 0.098, 0.86], "900 K": [0.00068, 0.0068, 0.067, 0.59]}, "conductivity_over_relaxation_time_by_axis_1e18_per_ohm_m_s": {"best conducting": {"300 K": [0.0035, 0.035, 0.35, 3.0], "600 K": [0.002, 0.02, 0.2, 1.7], "900 K": [0.0014, 0.014, 0.14, 1.2]}, "second": {"300 K": [0.0015, 0.015, 0.15, 1.2], "600 K": [0.00078, 0.0078, 0.077, 0.65], "900 K": [0.00051, 0.0051, 0.05, 0.43]}, "third": {"300 K": [0.00029, 0.0029, 0.029, 0.26], "600 K": [0.0002, 0.002, 0.019, 0.18], "900 K": [0.00015, 0.0015, 0.015, 0.14]}}, "fermi_level_above_the_conduction_band_bottom_eV": {"300 K": [-0.19, -0.12, -0.07, 0.0], "600 K": [-0.41, -0.29, -0.17, -0.04], "900 K": [-0.64, -0.46, -0.28, -0.09]}, "conductivity_mass_in_electron_masses": {"300 K": [16, 16, 16, 19], "600 K": [28, 28, 29, 33], "900 K": [42, 42, 42, 48]}, "seebeck_mass_in_electron_masses": {"300 K": [6.7, 6.7, 6.6, 5.3], "600 K": [4.1, 4.1, 4.1, 3.5], "900 K": [3.0, 3.0, 2.9, 2.5]}, "highest_power_factor_over_relaxation_time_1e10_W_per_m_K2_s": {"300 K": 3.2, "600 K": 2.4, "900 K": 1.8}, "doping_at_that_power_factor_per_cm3": {"300 K": 5e+20, "600 K": 7e+20, "900 K": 7e+20}, "seebeck_coefficient_at_that_power_factor_microvolt_per_K": {"300 K": -203, "600 K": -203, "900 K": -205}, "gap_of_these_bands_eV": 4.58}, "structure": {"cell": {"a": 6.538, "b": 8.307, "c": 8.831, "alpha": 70.78, "beta": 74.01, "gamma": 71.89}, "sites": [["K", "2i", 0.1731, 0.152, 0.4166], ["C", "2i", 0.3077, 0.2964, 0.903], ["C", "2i", 0.3754, 0.7169, 0.3336], ["C", "2i", 0.4779, 0.5452, 0.7688], ["C", "2i", 0.4817, 0.8176, 0.1688], ["O", "2i", 0.0485, 0.4835, 0.1934], ["O", "2i", 0.034, 0.7963, 0.116], ["O", "2i", 0.0709, 0.9323, 0.7344], ["O", "2i", 0.1856, 0.3344, 0.6261], ["O", "2i", 0.272, 0.7861, 0.4427], ["O", "2i", 0.4846, 0.6966, 0.7514], ["N", "2i", 0.3552, 0.4552, 0.8985], ["N", "2i", 0.3968, 0.5447, 0.3469], ["H", "2i", 0.0427, 0.0096, 0.8038], ["H", "2i", 0.2082, 0.848, 0.7556], ["H", "2i", 0.2452, 0.231, 1.029], ["H", "2i", 0.2571, 0.5182, 0.9835], ["H", "2i", 0.313, 0.4743, 0.4512], ["H", "2i", 0.365, 0.8585, 0.0871], ["S", "2i", 0.0824, 0.3416, 0.7947], ["F", "2i", 0.4832, 0.0337, 0.8145]], "relaxed_in": "r²SCAN+rVV10", "starting_structure": "a measured one from the Crystallography Open Database"}, "ground_state": {"method": "r²SCAN+rVV10", "program": "dft", "energy_above_hull_meV_per_atom": 135, "magnetic_order": "none"}, "notes_on_the_results": {"notes": ["The electrons are so heavy that they may hop rather than move in bands, which the calculation assumes.", "The bands have a gap of 4.58 eV, against a gap of 4.58 eV without spin–orbit coupling.", "Within 0.3 eV of their bottom, the conduction bands have minima at the zone-boundary point k = (0, 0, 0.5) (one valley). Here k is in the reciprocal axes of the conventional cell. Valleys with a barrier of under 15 meV between them count as one. Where two bands cross, the interpolation can make the crossing look like a valley.", "The sums count the calculated bands' states within 1.2 eV of the band edges, with BoltzTraP2's limit on the Fermi function's argument (fd._FD_XMAX) set to 60. For the second set, our script finds the mean squared velocity at each energy in bins of 0.005 meV, on up to eight randomly shifted k-meshes.", "BoltzTraP2 interpolated the bands from 402 k-points that symmetry leaves distinct, and misses further points near the edges by about 1 meV. The crystal's lattice planes lie up to 8.2 Å apart, so each k-point near a band edge was put on a line of 16 across the zone, at right angles to those planes. As a check, the sums were repeated with lines of half as many, and with a Fourier series that is smoother from one line to the next, each time with other random shifts. That changes the given tables of Seebeck coefficients and conductivities by 1% or less, with a coefficient's size taken as at least 86 μV/K and at most 500.", "The remaining notes are on the crystal's structure and ground state.", "Its volume ends 5% smaller than in the measured structure from which it began. The calculation leaves out thermal and zero-point expansion."]}, "run_times": {"this_property": ["r²SCAN single point, 2 runs (42 atoms): 8 s (24 k-points) and 18 s (100 k-points) on 16 vCPUs (AMD EPYC).", "r²SCAN single point with band energies, 3 runs (42 atoms, 24 k-points): from 9 s (bands at 15 k-points) to 26 s (bands at 131 k-points) on 16 vCPUs (AMD EPYC), summing to 55 s.", "r²SCAN+SOC single point with band energies, 2 runs (42 atoms, 24 k-points): 21 s (bands at 36 k-points) and 59 s (bands at 51 k-points) on 16 vCPUs.", "r²SCAN+SOC single point with band energies, 2 runs (42 atoms, 24 k-points): 6.2 min (bands at 179 k-points) and 6.2 min (bands at 178 k-points) on 16 vCPUs (Intel Xeon).", "BoltzTraP2, band interpolation and Boltzmann transport, 3 runs (42 atoms, 14 bands): from 14 s (402 irreducible k-points) to 20 s (202 irreducible k-points) on 4 vCPUs (AMD EPYC), summing to 53 s.", "BoltzTraP2, band interpolation and search for valleys (42 atoms, 14 bands, 51 irreducible k-points): 1 s on 4 vCPUs (AMD EPYC).", "Together these used 4.1 vCPU-hours."]}}